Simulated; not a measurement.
{"formula": "Ba2Pt4InGa3", "space_group": "P-4m2", "property": "relaxed structure and formation energy", "method": {"name": "r²SCAN", "program": "our DFT code", "known_error": "On alloys and other crystals with few anions or none in our tests, it missed measured formation enthalpies by 0.05 eV per atom and volumes by 1.5% on average. Its competing phases and elements may have used any of our builds. Put on one zero, their energies agreed within 0.13 meV per atom in nine of ten, but about one magnetic run in fifty ended in another state."}, "notes": ["A learned potential took the relaxation's first steps, and DFT finished it. No distortion of lower symmetry was looked for, except any that an order of spins or orbitals brings, so the crystal may be unstable against one.", "The values with spin–orbit coupling rest on a further run, with no atom moved. All the others leave it out. In our tests on six compounds, our DFT code and VASP differed by 0.01 eV per atom on average in the coupling's effect on the formation energy.", "The hull is built from a list of measured and predicted phases of these elements, in the same method. Most of those were relaxed by a learned potential and then loosely by DFT, which in a few left the potential's cell as it was.", "In our tests the cohesive energies of 22 transition metals missed by 0.4 eV per atom on average, and a compound carries its elements' errors in proportion.", "The states at the Fermi level are averaged over about 0.1 eV.", "A label such as Pt1 counts that element's sites, in the structure's order.", "The formation energy is relative to bcc Ba, fcc Pt, tetragonal In and α-Ga.", "Our list of phases has no other structure of this formula, so none was compared."], "structure": {"cell": {"a": 4.551, "c": 10.526}, "sites": [["Ba", "2g", 0, 0.5, 0.2403], ["Pt", "1a", 0, 0, 0], ["Pt", "1b", 0.5, 0.5, 0], ["Pt", "2g", 0, 0.5, 0.6383], ["In", "1c", 0.5, 0.5, 0.5], ["Ga", "1d", 0, 0, 0.5], ["Ga", "2g", 0, 0.5, 0.8868]], "relaxed_in": "r²SCAN", "before_relaxation": {"source": "a calculated one from the Alexandria database", "space_group": "P-4m2", "cell": {"a": 4.603, "c": 10.583}, "sites": [["Ba", "2g", 0, 0.5, 0.2391], ["Pt", "1a", 0, 0, 0], ["Pt", "1b", 0.5, 0.5, 0], ["Pt", "2g", 0, 0.5, 0.6379], ["In", "1c", 0.5, 0.5, 0.5], ["Ga", "1d", 0, 0, 0.5], ["Ga", "2g", 0, 0.5, 0.8854]]}}, "values": {"formation_energy_eV_per_atom": -0.851, "energy_above_hull_meV_per_atom": 39, "cohesive_energy_eV_per_atom": 4.62, "band_gap_eV": 0.0, "states_at_fermi_level_per_eV_per_atom": 0.48, "unenhanced_sommerfeld_coefficient_mJ_per_K2_per_mol_of_atoms": 1.14, "density_g_per_cm3": 10.5, "volume_Å3_per_atom": 21.8, "magnetic_order": "none", "formation_energy_with_spin_orbit_eV_per_atom": -0.818, "band_gap_with_spin_orbit_eV": 0.0, "states_at_fermi_level_with_spin_orbit_per_eV_per_atom": 0.48, "dimensions_of_bonding": 3, "is_polar": false, "nearest_neighbours_Å": {"Pt–Ga": 2.57, "Pt–In": 2.7, "Ba–Pt": 3.4}, "neighbours": {"Ba": "8 Pt (4 at 3.40 and 4 at 3.46 Å), 6 Ga (4 at 3.48 and 2 at 3.56 Å) and 2 In at 3.56 Å", "Pt1 and Pt2": "4 Ga at 2.57 Å, 4 Pt at 3.22 Å and 4 Ba at 3.40 Å", "Pt3": "3 Ga (1 at 2.62 and 2 at 2.70 Å), 2 In at 2.70 Å and 4 Ba at 3.46 Å", "In": "4 Pt at 2.70 Å, 4 Ga at 3.22 Å and 4 Ba at 3.56 Å [distorted cuboctahedron]", "Ga1": "4 Pt at 2.70 Å, 4 In at 3.22 Å and 4 Ba at 3.56 Å [distorted cuboctahedron]", "Ga2": "5 Pt (4 at 2.57 and 1 at 2.62 Å) and 4 Ba at 3.48 Å"}, "lowest_mixture_of_other_formulas": [{"formula": "BaPt2Ga2", "space_group": "P2_1/c", "share_of_atoms": 0.663, "formation_energy_eV_per_atom": -0.92, "structure_is_from": "the Materials Project"}, {"formula": "Ba3Pt4In4", "space_group": "Immm", "share_of_atoms": 0.12, "formation_energy_eV_per_atom": -0.833, "structure_is_from": "OQMD"}, {"formula": "Ba4Pt9In13", "space_group": "P-6m2", "share_of_atoms": 0.113, "formation_energy_eV_per_atom": -0.765, "structure_is_by_analogy": true}, {"formula": "BaPt3Ga2", "space_group": "P6/mmm", "share_of_atoms": 0.104, "formation_energy_eV_per_atom": -0.895, "structure_is_from": "OQMD"}], "energy_above_that_mixture_meV_per_atom": 39}, "notes_on_the_results": {"notes": ["No lower state came from starting with parallel spins."]}, "run_times": {"relaxation_and_ground_state": ["The learned potential PET-MAD, first guess at the structure, which DFT may not use (10 atoms): 10 s on 4 vCPUs (Intel Xeon).", "Our DFT code, r²SCAN single point, 5 runs (10 atoms): from 19 s (144 k-points, light settings) to 39 s (384 k-points) on 4 vCPUs (AMD EPYC), summing to 2.3 min.", "Our DFT code, r²SCAN relaxation (10 atoms, 192 k-points, 5 steps): 11 s on 16 vCPUs (AMD EPYC).", "Our DFT code, r²SCAN single point with band energies (10 atoms, 196 k-points, bands at 121 k-points): 22 s on 16 vCPUs (AMD EPYC).", "Our DFT code, r²SCAN single point with density of states (10 atoms, 147 k-points, 1,176-point k-mesh for the density of states): 18 s on 16 vCPUs (AMD EPYC).", "Our DFT code, r²SCAN+SOC single point with density of states (10 atoms, 147 k-points, 1,176-point k-mesh for the density of states): 57 s on 16 vCPUs (AMD EPYC).", "Together these used 39 vCPU-minutes."]}}